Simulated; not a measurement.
{"formula": "KUTiO5", "space_group": "C2/c", "property": "orbital make-up of the electronic states", "method": {"name": "r²SCAN+U (U = 1 eV on uranium and 1.4 eV on Ti), with Löwdin's projections of the states", "program": "dft", "known_error": "We haven't tested it with a U on an f shell, and without a U another choice of orbitals often changes a share by 10 to 60% of itself, and typically moves a centre by 0.1 eV, or by 0.3 for an early metal's d and 0.7 for a metal's p."}, "notes": ["The DFT code projects the states on free atoms' orbitals, made orthogonal by Löwdin's method, and our own script averages over energy, so counts and shares are approximate.", "A shell's centre is the mean energy of the middle 80% of its filled states, over all its element's atoms, and its marks are the means around their 10% and 90% points. Its count includes its share of the bonds, so a formally empty shell has one too.", "What a shell has below the lowest energy that is counted, as in the 2s bands of N, O and F, is left out, so its count can be short.", "Energies are from the valence-band top, and states are counted down to −12 eV, or −17 for K 3p. A shell may have gaps between its marks, so its centre is a mean and needn't be a level. Weight in a distant band can pull a mark far out, and the centre too.", "The U lowers the filled states of the shell that it acts on and raises the empty ones, so these figures depend on its size.", "In reality the 5f states of U are much changed by spin–orbit coupling and by correlation, which are left out, so their figures are only a rough guide.", "The shares of the highest filled and the lowest empty state are means over any states that are degenerate with them. Those within 0.3 eV can differ, since a flatter band nearby can outweigh that state.", "The rest of the states lies in shells that aren't named, such as most elements' outer s, or in no orbital, as between the atoms. Most metals' empty p shells aren't projected on, so their neighbours' counts and shares take in part of that weight.", "The d shell of U is wide enough to take in part of the neighbours' states, so its weight in the filled states can be too high.", "The remaining notes are on the crystal's structure and ground state.", "The ground state's moments on uranium are the spins alone, without the orbital moments that spin–orbit coupling brings. The real moments on uranium, and their order, may be quite different, or they may vanish.", "In our tests on UO₂, CeO₂ and CeF₃, the gap in r²SCAN+U was about 1 to 3 eV too narrow (against the measured gaps in Chen and Kaltsoyannis, J. Phys. Chem. C 126, 11426, 2022; Lukens et al., Chemical Science, 2023; and Itoh et al., Journal of Luminescence, 2009).", "With spin–orbit coupling a gap in r²SCAN+U is usually too narrow, so it needn't be nearer the real one than the gap without.", "r²SCAN+U can choose the wrong magnetic order, or give one to a crystal that really has none."], "caution": "The crystal's structure or ground state is in some doubt; see the notes after the results.", "values": {"filled_shells": {"K 3p": {"electrons_per_atom": 6.0, "centre_eV": -12.07, "lower_mark_eV": -12.2, "upper_mark_eV": -12.0}, "U 6d": {"electrons_per_atom": 1.5, "centre_eV": -3.87, "lower_mark_eV": -4.6, "upper_mark_eV": -2.7}, "U 5f": {"electrons_per_atom": 2.5, "centre_eV": -1.58, "lower_mark_eV": -3.4, "upper_mark_eV": 0.0}, "Ti 3d": {"electrons_per_atom": 2.0, "centre_eV": -3.42, "lower_mark_eV": -4.4, "upper_mark_eV": -2.3}, "O 2p": {"electrons_per_atom": 4.7, "centre_eV": -2.85, "lower_mark_eV": -4.3, "upper_mark_eV": -1.6}}, "shares_within_0.3_eV_of_the_valence_band_top_percent": {"U 5f": 99}, "shares_within_0.3_eV_of_the_conduction_band_bottom_percent": {"U 5f": 79, "Ti 3d": 13, "O 2p": 4, "U 6d": 1, "the rest": 3}, "shares_of_the_highest_filled_state_percent": {"U 5f": 99}, "shares_of_the_lowest_empty_state_percent": {"U 5f": 76, "Ti 3d": 17, "O 2p": 2, "the rest": 5}}, "structure": {"cell": {"a": 7.436, "b": 9.794, "c": 7.978, "beta": 114.96}, "sites": [["K", "4e", 0, 0.3323, 0.25], ["U", "4a", 0, 0, 0], ["Ti", "4e", 0, 0.6867, 0.25], ["O", "4e", 0, 0.0661, 0.25], ["O", "8f", 0.09, 0.2041, 0.6145], ["O", "8f", 0.1945, 0.4275, 0.9002]], "relaxed_in": "r²SCAN+U (U = 1 eV on uranium and 1.4 eV on Ti)", "starting_structure": "a calculated one from the Alexandria database"}, "ground_state": {"method": "r²SCAN+U", "program": "dft", "energy_above_hull_meV_per_atom": 34, "magnetic_order": "antiferromagnetic"}, "notes_on_the_results": {"notes": ["The highest energy at which K 3p holds most of the states is −11.97 eV, and the next band begins 6.85 eV above that.", "The remaining notes are on the crystal's structure and ground state.", "The electrons with a U may settle in several states, and this is the lowest that a search found in this cell."]}, "run_times": {"this_property": ["r²SCAN+U single point with density of states (16 atoms, 100 k-points, 800-point k-mesh for the density of states, spin-polarised): 2.9 min on 16 vCPUs (Intel Xeon)."]}}